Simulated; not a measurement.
{"formula": "SrZn2Ga3", "space_group": "P6/mmm", "property": "relaxed structure and formation energy", "method": {"name": "r²SCAN", "program": "dft", "known_error": "On alloys and other crystals with few anions or none in our tests, it missed measured formation enthalpies by 0.05 eV per atom and volumes by 1.5% on average. Its competing phases and elements may have used any of our builds. Put on one zero, their energies agreed within 0.13 meV per atom in nine of ten, but about one magnetic run in fifty ended in another state."}, "notes": ["A learned potential took the relaxation's first steps, and DFT finished it. No distortion of lower symmetry was looked for, except any that an order of spins or orbitals brings, so the crystal may be unstable against one.", "The hull is built from a list of measured and predicted phases of these elements, in the same method. Most of those were relaxed by a learned potential and then loosely by DFT, which in a few left the potential's cell as it was.", "The states at the Fermi level are averaged over about 0.1 eV.", "The formation energy is relative to fcc Sr (ferromagnetic in r²SCAN, unlike the real metal; the moments lower that metal by about 8 meV per Sr atom), hcp Zn and α-Ga.", "Our list of phases has no other structure of this formula, so none was compared."], "structure": {"cell": {"a": 5.712, "c": 4.145}, "sites": [["Sr", "1a", 0, 0, 0], ["Zn", "2c", "1/3", "2/3", 0], ["Ga", "3g", 0.5, 0, 0.5]], "relaxed_in": "r²SCAN", "before_relaxation": {"source": "a calculated one from the Alexandria database", "space_group": "P6/mmm", "cell": {"a": 5.71, "c": 4.34}, "sites": [["Sr", "1a", 0, 0, 0], ["Zn", "2c", "1/3", "2/3", 0], ["Ga", "3g", 0.5, 0, 0.5]]}}, "values": {"formation_energy_eV_per_atom": -0.274, "energy_above_hull_meV_per_atom": 126, "cohesive_energy_eV_per_atom": 2.48, "band_gap_eV": 0.0, "states_at_fermi_level_per_eV_per_atom": 0.33, "unenhanced_sommerfeld_coefficient_mJ_per_K2_per_mol_of_atoms": 0.77, "density_g_per_cm3": 6.06, "volume_Å3_per_atom": 19.52, "magnetic_order": "none", "dimensions_of_bonding": 3, "is_polar": false, "nearest_neighbours_Å": {"Zn–Ga": 2.65, "Sr–Zn": 3.3}, "neighbours": {"Sr": "6 Zn at 3.30 Å, 12 Ga at 3.53 Å and 2 Sr at 4.15 Å", "Zn": "6 Ga at 2.65 Å, 3 Sr at 3.30 Å and 3 Zn at 3.30 Å", "Ga": "4 Zn at 2.65 Å, 4 Ga at 2.86 Å and 4 Sr at 3.53 Å [icosahedron]"}, "lowest_mixture_of_other_formulas": [{"formula": "Sr2ZnGa7", "space_group": "P-4m2", "share_of_atoms": 0.682, "formation_energy_eV_per_atom": -0.468, "structure_is_from": "Alexandria"}, {"formula": "Sr4Zn51", "space_group": "R-3", "share_of_atoms": 0.262, "formation_energy_eV_per_atom": -0.219, "structure_is_from": "the Materials Project"}, {"formula": "SrZn2Ga2", "space_group": "I4/mmm", "share_of_atoms": 0.056, "formation_energy_eV_per_atom": -0.419, "structure_is_by_analogy": true}], "energy_above_that_mixture_meV_per_atom": 126}, "notes_on_the_results": {"notes": ["No lower state came from starting with parallel spins."]}, "run_times": {"relaxation_and_ground_state": ["The learned potential PET-MAD, first guess at the structure, which DFT may not use (6 atoms): 13 s on 4 vCPUs (AMD EPYC).", "r²SCAN single point, 5 runs (6 atoms): from 10 s (96 k-points, spin-polarised) to 19 s (972 k-points) on 4 vCPUs (Intel Xeon), summing to 64 s.", "r²SCAN relaxation (6 atoms, 441 k-points, 5 steps): 17 s on 4 vCPUs (Intel Xeon).", "r²SCAN relaxation (6 atoms, 972 k-points, 4 steps): 7 s on 16 vCPUs (Intel Xeon).", "r²SCAN single point with band energies (6 atoms, 490 k-points, bands at 171 k-points): 21 s on 4 vCPUs (Intel Xeon).", "Together these used 9.5 vCPU-minutes."]}}